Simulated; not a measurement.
{"formula": "RbNdS2", "space_group": "R-3m", "property": "phonon spectrum", "method": {"name": "harmonic phonons by finite displacements in r²SCAN+rVV10", "program": "Our DFT code for the forces and phonopy 4.13 for the interpolation, with our own scripts for the force constants and sums", "known_error": "In our tests of r²SCAN on insulators without moments, the highest optical frequency at Γ, without any longitudinal shift, was typically 1.3% from the measured one (91 crystals) and the entropy at 298 K 1.2% (62), with nine in ten within about 6 and 4%, but one soft polar mode was 30% too low."}, "notes": ["The force constants are from frozen waves at 8 distinct wavevectors, on a superlattice that is at least 16 Å across.", "The LO–TO splitting is from Born charges and ε∞ found by perturbation theory in our DFT code with r²SCAN.", "The optical frequencies at Γ are without the shift of the longitudinal modes.", "The sums over the modes are given whether or not the crystal survives to each temperature, and leave out anharmonicity and thermal expansion.", "The sums also lack the part of the 4f electrons that are held in the core.", "An instability between the calculated wavevectors could be missed, as could a weak one to a uniform strain.", "The Debye temperature is that of a Debye spectrum with the same mean frequency, and can lie far from the usual one, which rests on the sound waves.", "The dispersion's lines are in the reciprocal axes of the conventional cell, and run from Γ up to the wave that doubles the primitive cell. A point with * is interpolated, which is least sure for the lowest branches, and can make a real mode imaginary. At ζ = 0 the longitudinal modes have their shift for that direction.", "Wavevectors q are in the reciprocal axes of the conventional cell.", "Our tests of these vibrations against measurement had no crystal with a partly filled 4f shell in the core.", "The remaining notes are on the crystal's structure and ground state.", "Nd is calculated as trivalent, with its 4f electrons held in the core, so their moment and levels are left out. Its PAW file is pslibrary's, regenerated with an added f projector that was set by agreement with VASP.", "The gap in r²SCAN+rVV10 is usually too narrow, but the 4f levels that are left out, above all Pr's and Tb's, can really lie inside a wide gap, and make the real one narrower still."], "values": {"has_imaginary_modes": false, "highest_frequency_cm-1": 287, "optical_frequencies_at_gamma_cm-1": [74, 74, 122, 169, 169, 209, 209, 229, 263], "highest_longitudinal_frequency_at_gamma_cm-1": 287, "frequencies_at_zone_boundary_cm-1": {"q = (0, 0, 3/2)": [42, 42, 63, 63, 73, 107, 169, 169, 209, 209, 269, 281], "q = (0, 1/2, 1)": [65, 66, 85, 88, 96, 148, 188, 204, 206, 210, 225, 267], "q = (1/2, 0, 1/2)": [68, 82, 83, 91, 92, 142, 187, 204, 211, 215, 224, 265]}, "dispersion_cm-1": {"(ζ, 0, 0)": {"ζ = 0": [0, 0, 0, 74, 74, 122, 169, 209, 209, 229, 263, 287], "ζ = 3/8*": [66, 74, 80, 87, 98, 132, 184, 202, 205, 222, 230, 271], "ζ = 3/4": [46, 51, 77, 80, 99, 119, 181, 199, 205, 225, 245, 269], "ζ = 9/8*": [45, 49, 65, 69, 76, 112, 172, 204, 207, 207, 263, 275], "ζ = 3/2": [65, 66, 85, 88, 96, 148, 188, 204, 206, 210, 225, 267]}, "(ζ, ζ, 0)": {"ζ = 0": [0, 0, 0, 74, 74, 122, 169, 209, 209, 229, 263, 287], "ζ = 1/6*": [52, 69, 80, 82, 108, 110, 188, 199, 206, 226, 239, 273], "ζ = 1/4": [68, 80, 83, 91, 107, 136, 196, 199, 211, 222, 223, 262], "ζ = 1/3*": [77, 80, 82, 91, 129, 129, 199, 203, 205, 222, 225, 259], "ζ = 1/2": [65, 66, 85, 88, 96, 148, 188, 204, 206, 210, 225, 267]}, "(0, 0, ζ)": {"ζ = 0": [0, 0, 0, 74, 74, 137, 169, 169, 209, 209, 263, 285], "ζ = 3/8*": [14, 14, 23, 73, 73, 133, 169, 169, 209, 209, 264, 284], "ζ = 3/4*": [27, 27, 45, 70, 70, 125, 169, 169, 209, 209, 266, 283], "ζ = 9/8*": [38, 38, 64, 65, 65, 114, 169, 169, 209, 209, 268, 282], "ζ = 3/2": [42, 42, 63, 63, 73, 107, 169, 169, 209, 209, 269, 281]}}, "density_of_states": {"bin_width_cm-1": 20, "percent_of_modes": [0, 1, 5, 16, 16, 6, 4, 2, 2, 11, 17, 10, 2, 8, 1]}, "mean_frequency_cm-1": 153, "mean_frequency_by_element_cm-1": {"Rb": 83, "Nd": 110, "S": 209}, "debye_temperature_of_the_mean_frequency_K": 293, "widest_gap_cm-1": 21, "branch_groups": [{"branches": 6, "range_cm-1": [0, 148], "kinetic_energy_percent": {"Rb": 49, "Nd": 42}}, {"branches": 6, "range_cm-1": [169, 287], "kinetic_energy_percent": {"S": 92}}], "zero_point_energy_meV_per_atom": 28.5, "vibrational_free_energy_meV_per_atom": {"50 K": 28, "100 K": 23, "200 K": 1, "298 K": -31, "600 K": -175, "1000 K": -425}, "vibrational_entropy_J_per_K_mol_atoms": {"50 K": 4.8, "100 K": 13.6, "200 K": 27.3, "298 K": 36.5, "600 K": 53.4, "1000 K": 66.1}, "isochoric_heat_capacity_J_per_K_mol_atoms": {"50 K": 8.7, "100 K": 16.7, "200 K": 22.2, "298 K": 23.6, "600 K": 24.6, "1000 K": 24.8}, "isochoric_specific_heat_at_298_K_J_per_g_K": 0.322, "mean_on_site_force_constant_N_per_m": {"Rb": 38, "Nd": 128, "S": 87}, "rms_displacement_along_one_axis_at_298_K_Å": {"Rb": 0.125, "Nd": 0.089, "S": 0.096}, "rms_displacement_along_one_axis_at_0_K_Å": {"Rb": 0.051, "Nd": 0.036, "S": 0.053}, "rms_displacement_by_axis_at_298_K_Å": {"Rb": {"c": 0.111, "perpendicular to c": 0.131}, "Nd": {"c": 0.099, "perpendicular to c": 0.083}, "S": {"c": 0.098, "perpendicular to c": 0.095}}}, "structure": {"cell": {"a": 4.193, "c": 22.887}, "sites": [["Rb", "3a", 0, 0, 0], ["Nd", "3b", 0, 0, 0.5], ["S", "6c", 0, 0, 0.2334]], "relaxed_in": "r²SCAN+rVV10", "starting_structure": "a measured one from the Crystallography Open Database"}, "ground_state": {"method": "r²SCAN+rVV10", "program": "our DFT code", "energy_above_hull_meV_per_atom": 0, "magnetic_order_without_4f_moments": "none"}, "notes_on_the_results": {"notes": ["The zone's boundary is listed only where a wave doubles the cell. The softest mode there has 78% of its kinetic energy on Nd and 22% on S, and moves the atoms mostly perpendicular to c. Nd moves furthest."]}, "run_times": {"this_property": ["Our DFT code, r²SCAN+rVV10 single point, 7 runs (4 atoms, 256 k-points): 10 to 20 s each on 4 vCPUs (AMD EPYC), summing to 2.0 min.", "Our DFT code, r²SCAN+rVV10 single point, 27 runs: from 9 s (8 atoms, 128 k-points) to 33 s (16 atoms, 64 k-points) on 16 vCPUs, summing to 7.8 min.", "Our DFT code, r²SCAN DFPT permittivity and Born charges with their ground state (4 atoms, 196 k-points, 256-point k-mesh for the field's response in a reduced basis, 672-point k-mesh for the sum of the electric susceptibility): 1.9 min on 4 vCPUs (AMD EPYC).", "phonopy, phonon spectrum and thermal properties from given force constants (4 atoms): 2 s on 4 vCPUs (AMD EPYC).", "phonopy, phonon density of states from given force constants (4 atoms): 2 s on 4 vCPUs (AMD EPYC).", "phonopy, phonon dispersion from given force constants (4 atoms): 2 s on 4 vCPUs (AMD EPYC).", "Together these used 2.3 vCPU-hours."]}}